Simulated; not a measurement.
{"formula": "Ag3AuSeS", "space_group": "I2_13", "property": "elastic stiffness", "method": {"name": "r²SCAN, from the stresses under strains of about 1% with the atoms relaxed, at 0 K", "program": "dft", "known_error": "In our tests of r²SCAN on semiconductors and insulators without moments, the bulk modulus was typically 6% from the measured one (167 crystals), and the shear modulus 4%, mostly too high (57). The strained cells have tetrahedra with Blöchl's correction."}, "notes": ["The constants are the independent ones, in Voigt's notation.", "The first three moduli are a polycrystal's, as Hill's means of Reuss's and Voigt's bounds, and they give the sound speeds and the Debye temperature. The hydrostatic bulk modulus is a single crystal's, in the limit of zero pressure. The minimum conductivity is Cahill's estimate of what vibrations alone would carry in the same solid fully disordered, at high temperature, and isn't the crystal's.", "An elastically stable crystal can still have unstable vibrations.", "The values leave out spin–orbit coupling.", "The remaining notes are on the crystal's structure and ground state.", "r²SCAN puts Cu's and Ag's filled d levels too high, so such a compound's gap is typically 0.6 to 1.1 eV too narrow, and can close."], "structure": {"cell": {"a": 9.905}, "sites": [["Ag", "12b", 0.3694, 0, 0.25], ["Ag", "12b", 0.8633, 0, 0.25], ["Au", "8a", 0.1245, 0.1245, 0.1245], ["Se", "8a", 0.4808, 0.4808, 0.4808], ["S", "8a", 0.2622, 0.2622, 0.2622]], "relaxed_in": "r²SCAN", "starting_structure": "a calculated one from the Materials Project"}, "values": {"bulk_modulus_GPa": 59.8, "shear_modulus_GPa": 13.0, "young_modulus_GPa": 36.5, "poisson_ratio": 0.4, "elastically_stable": true, "elastic_constants_GPa": {"C11": 72.2, "C12": 53.6, "C44": 16.3}, "density_g_per_cm3": 8.64, "hydrostatic_bulk_modulus_GPa": 59.8, "bulk_modulus_bounds_GPa": [59.8, 59.8], "shear_modulus_bounds_GPa": [12.6, 13.5], "universal_anisotropy_index": 0.36, "bulk_over_shear_modulus": 4.59, "young_moduli_along_x_y_z_GPa": [26.5, 26.5, 26.5], "linear_compressibilities_along_x_y_z_per_TPa": [5.57, 5.57, 5.57], "longitudinal_sound_speed_km_per_s": 2.99, "transverse_sound_speed_km_per_s": 1.23, "mean_sound_speed_km_per_s": 1.39, "debye_temperature_K": 152, "minimum_lattice_thermal_conductivity_W_per_m_K": 0.41}, "ground_state": {"method": "r²SCAN", "program": "dft", "energy_above_hull_meV_per_atom": 5, "magnetic_order": "none"}, "run_times": {"this_property": ["r²SCAN relaxation in a fixed cell for the elastic constants, 3 runs (24 atoms, 8×8×8 k-mesh): from 45 s (4 steps) to 2.6 min (7 steps) on 16 vCPUs (AMD EPYC), summing to 5.8 min.", "r²SCAN single point for the elastic constants (24 atoms, 8×8×8 k-mesh): 29 s on 16 vCPUs (AMD EPYC).", "Together these used 1.7 vCPU-hours."]}}